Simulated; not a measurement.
{"step": "CH2C(O)N* → CH2CN* + O*", "face": "Cu(111)", "about": "Part of a network of reactions for the thermal atomic layer deposition of Cu on itself. The slab was cut from the crystal at rev-vdW-DF2's lattice (a = 3.608 Å), and is 6.2 Å thick, with its lowest 50% of atoms held. In rev-vdW-DF2's tests of this slab with Cl, CO and an adatom, a finer k-mesh than the energies' moved an energy of adsorption by up to 0.02 eV (1.4%), a wider cell (where the site was the same) by 0.03 eV (2.2%), and more held layers by 0.04 eV (3.0%), where the percentages are of those energies' mean size.", "method": "Plane-wave PAW DFT in our DFT code. rev-vdW-DF2 made the structures and vibrations, from starts that learned potentials proposed, and r²SCAN+rVV10, optB88-vdW and RPBE are single points on those structures. optB88-vdW is close kin to rev-vdW-DF2, so their agreement shows little, and RPBE has no dispersion, so it binds large fragments too weakly. A star marks what is adsorbed. Each fragment is alone in its cell on a clean face, where a film that grows is crowded and rough. Energies are electronic, with no zero-point energy unless they say so. The slab is Cu64, with its lowest 32 atoms held, in a cell of 0.90 nm² by 22.5 Å, with a dipole correction. Its k-mesh is 2×2 shifted for structures and 4×4 shifted for energies, which are extrapolated from a Gaussian smearing of 0.2 eV. Each energy had a search for lower electronic states. rev-vdW-DF2's also tested for a magnet, and the other methods have spin only where it found one. Wavenumbers are with the slab held still, so by the reduced mass the stretch of a bond to one of its atoms is too low, by up to about half where that atom is much the lighter. Reactants and products are each at their lowest found, and apart, from runs that aren't among those timed here. Atoms count as bonded within 1.22 times the sum of their covalent radii plus 0.1 Å, and hollows of different stacking aren't told apart.", "search": "The learned potential PET-MAD began 18 scans and 40 guesses with the bonds half made, and refined the lowest, which it also tried at 24 other places. Another learned potential climbed from 32 copies of the lowest tops. DFT tried 3 of the lowest paths, and a lower one may exist. Moves between sites and conformers are taken to be faster than the step. One calculator jumped between all these structures, which is the likely cause of any warning on its trajectory's energy.", "known_errors": ["Against 15 barriers of small molecules on Ru, Rh, Ir and NiAl, derived from measurements (three are those of functionals that match molecular beams, one of them RPBE), the mean absolute error was 0.41 eV (46% of the mean size) in rev-vdW-DF2, 0.50 (55%) in r²SCAN+rVV10, 0.35 (39%) in optB88-vdW and 0.16 (18%) in RPBE. On average rev-vdW-DF2 put the 7 from the gas 0.56 eV (77%) too low, the 5 splittings on the surface 0.29 eV (31%) too low and the 3 recombinations 0.28 eV (22%) too high. In rev-vdW-DF2, 29 differences between them of over 0.2 eV (0.87 on average) were 58% off, and 86% had the right sign. So rev-vdW-DF2 missed our pass mark (0.2 eV and 25%, with differences under 50% off and 85% right in sign). RPBE met it. Trends between faces are barely tested. No measured case had a halogen, a precursor or a large ligand, or was on Mo or a silicide.", "A random 162 steps were searched again on PET-MAD alone, about three times as hard and from another seed. In rev-vdW-DF2 its top was over 0.1 eV lower (about 14% of a typical barrier) in 24, and that much higher in 11. Only 10 of the lower ones were converged saddles that lead to the products, and those were at most 0.5 eV lower.", "As a test of the program alone, VASP made r²SCAN+rVV10 single points on the same structures for 1099 steps of smaller fragments without spin. Its barriers differed from our DFT code's by a mean 0.004 eV (0.6% of their mean size), and by at most 0.03."], "outcome": "The top is a saddle that was converged on DFT's forces, with a negative curvature along its mode. DFT relaxations from its two sides gave the structures before and after it. Those could stop at 0.05 eV/Å, so either may be a shelf and no true minimum.", "top_above_the_reactants_eV": {"rev-vdW-DF2": 0.85, "r²SCAN+rVV10": 0.87, "optB88-vdW": 0.81, "RPBE": 0.93, "range": "0.12 eV, 14% of their mean size (0.06 eV without RPBE)"}, "reaction_energy_eV": {"rev-vdW-DF2": 0.15, "r²SCAN+rVV10": 0.12, "optB88-vdW": 0.04, "RPBE": 0.0, "range": "0.15 eV, of values near zero (0.11 eV without RPBE)", "signs": "too near zero to tell"}, "rates": {"about": "By transition-state theory, at kT/h over the highest in free energy of the top and the two sides, with no tunnelling, diffusion or count of equivalent paths. Where two fragments meet, a constant is per site, and is to be multiplied by both coverages. The adsorbate's atoms vibrate harmonically on a rigid slab, with imaginary modes and those under 50 cm⁻¹ raised to that, which understates the entropy of what is loosely bound.", "°C": [200, 300, 400], "forward": {"rev-vdW-DF2_zero_point_change_to_the_top_eV": -0.08, "rev-vdW-DF2_prefactor_over_the_top_at_300_°C_per_s": "1.0e+13", "log10_rate_constant_per_s": {"rev-vdW-DF2": [4.7, 6.2, 7.3], "r²SCAN+rVV10": [4.5, 6.0, 7.1], "optB88-vdW": [5.1, 6.6, 7.6], "RPBE": [3.8, 5.5, 6.7], "range": [1.3, 1.1, 0.9], "range_without_RPBE": [0.6, 0.6, 0.5]}}, "backward": {"rev-vdW-DF2_zero_point_change_to_the_top_eV": -0.02, "rev-vdW-DF2_prefactor_over_the_top_at_300_°C_per_s": "7.3e+11", "log10_rate_constant_per_s": {"rev-vdW-DF2": [4.7, 6.0, 6.8], "r²SCAN+rVV10": [4.2, 5.5, 6.5], "optB88-vdW": [3.9, 5.3, 6.3], "RPBE": [2.3, 3.9, 5.1], "range": [2.4, 2.1, 1.7], "range_without_RPBE": [0.8, 0.7, 0.5]}}}, "in_rev-vdW-DF2": {"apart": {"CH2C(O)N*": "C to 1 Cu (×2); N to 3 Cu; O to 1 Cu", "CH2CN*": "C to 1 Cu; N to 1 Cu", "O*": "O to 3 Cu"}, "along_the_path": {"before": {"eV_against_the_top_on_the_structures_mesh": -0.91, "parting_C4–O6_Å": 1.31, "bonded": "C to 1 Cu (×2); N to 3 Cu; O to 1 Cu"}, "top": {"eV_against_the_top_on_the_structures_mesh": 0.0, "parting_C4–O6_Å": 1.89, "bonded": "C to 1 Cu (×2); N to 2 Cu; O to 3 Cu"}, "after": {"eV_against_the_top_on_the_structures_mesh": -0.72, "parting_C4–O6_Å": 3.13, "bonded": "C to 1 Cu; N to 1 Cu; O to 3 Cu"}}, "at_the_top": {"bonds_to_the_slab_Å": {"C1–Cu(s)": [2.23], "C4–Cu(s)": [2.07], "N5–Cu(s)": [1.98, 2.08], "O6–Cu(s)": [1.96, 1.97, 2.04]}, "own_bonds_Å": {"C1–H2": 1.1, "C1–H3": 1.09, "C1–C4": 1.43, "C4–N5": 1.25}, "bader_charge_e": -1.4, "bader_charges_e": {"C1": -0.14, "H2": 0.07, "H3": 0.06, "C4": 0.76, "N5": -1.23, "O6": -0.91}, "work_function_eV": {"clean": 5.02, "with_it": 4.94}, "d_band_centre_of_the_bonded_atoms_when_clean_eV": -2.44, "largest_move_of_a_slab_atom_Å": 0.23, "wavenumbers_cm-1": "354i 129 172 227 237 311 357 413 491 509 597 849 980 1025 1371 1646 2980 3076", "structure_Å": "C1 0.00 0.00 2.01; H2 -0.82 0.45 2.59; H3 0.99 0.30 2.36; C4 -0.18 -1.40 1.77; N5 -1.08 -2.22 1.52; O6 1.53 -2.05 1.28; Cu(s) -0.86 0.90 0.15; Cu(s) 0.39 -1.26 -0.22; Cu(s) -0.97 -3.62 0.11; Cu(s) -2.29 -1.37 0.07; Cu(s) 1.63 -3.61 0.09; Cu(s) 2.94 -1.29 0.14"}}, "run_times": ["a search for a fragment's poses with the learned potential PET-MAD (70 atoms): 506 s on 16 vCPUs (Intel Xeon).", "a search for a step's saddles with the learned potential PET-MAD (70 atoms): 457 s on 16 vCPUs (AMD EPYC).", "rev-vdW-DF2 search for a saddle and its ends in our DFT code, with the learned potential PET-MAD choosing the steps (70 atoms): 628 s on 16 vCPUs (AMD EPYC).", "rev-vdW-DF2 relaxation of a slab in our DFT code (64 atoms): 33 s on 16 vCPUs (AMD EPYC).", "rev-vdW-DF2 single point on a slab in our DFT code, with a search for lower electronic states, 3 runs (64 to 70 atoms): 61 to 425 s each on 16 vCPUs (AMD EPYC, Intel Xeon).", "r²SCAN+rVV10 single point on a slab in our DFT code, with a search for lower electronic states, 2 runs (64 to 70 atoms): 156 to 290 s each on 16 vCPUs (AMD EPYC).", "optB88-vdW single point on a slab in our DFT code, with a search for lower electronic states, 2 runs (64 to 70 atoms): 51 to 70 s each on 16 vCPUs (AMD EPYC).", "RPBE single point on a slab in our DFT code, with a search for lower electronic states, 2 runs (64 to 70 atoms): 42 to 59 s each on 16 vCPUs (AMD EPYC).", "searches for saddles and their ends with a learned potential, and not DFT (70 atoms): 14 s on one shared H100.", "rev-vdW-DF2 force constants of an adsorbate by finite differences in our DFT code (70 atoms): 582 s on 16 vCPUs (AMD EPYC)."]}